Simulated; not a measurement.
{"formula": "Sr2YAgCu2O7", "space_group": "Ima2", "property": "relaxed structure and formation energy", "method": {"name": "r²SCAN+U (U = 3 eV on Cu)", "program": "dft", "known_error": "On oxides, oxysalts and halides of mono- and divalent Cu in our tests, each left out of the fit of its elements' energies, it missed measured formation enthalpies by 0.02 eV per atom on average. Its competing phases and elements may have used any of our builds. Put on one zero, their energies agreed within 0.13 meV per atom in nine of ten, but about one magnetic run in fifty ended in another state."}, "notes": ["A learned potential took the relaxation's first steps, and DFT finished it. No distortion of lower symmetry was looked for, except any that an order of spins or orbitals brings, so the crystal may be unstable against one.", "The hull is built from a list of measured and predicted phases of these elements, in the same method. Most of those were relaxed by a learned potential and then loosely by DFT, which in a few left the potential's cell as it was.", "The energies of the metals with a U, and of O₂, F₂ and Cl₂, each have a shift that is fitted to measured formation enthalpies.", "The states at the Fermi level are averaged over about 0.1 eV.", "A label such as O1 counts that element's sites, in the structure's order.", "Our list of phases has no other structure of this formula, so none was compared.", "r²SCAN+U can choose the wrong magnetic order, or give one to a crystal that really has none."], "caution": "Some of these results are doubtful; see the notes after them.", "values": {"formation_energy_eV_per_atom": -2.0, "energy_above_hull_meV_per_atom": 66, "band_gap_eV": 0.0, "states_at_fermi_level_per_eV_per_atom": 0.12, "unenhanced_sommerfeld_coefficient_mJ_per_K2_per_mol_of_atoms": 0.28, "density_g_per_cm3": 5.96, "volume_Å3_per_atom": 13.09, "magnetic_order": "antiferromagnetic", "kind_of_order_is_decided_in_this_method": true, "net_moment_μB_per_formula_unit": 0.0, "dimensions_of_bonding": 3, "is_polar": true, "nearest_neighbours_Å": {"Cu–O": 1.91, "Ag–O": 2.02, "Y–O": 2.37, "Sr–O": 2.43}, "neighbours": {"Ag": "4 O (2 at 2.02, 1 at 2.18 and 1 at 2.41 Å) [AgO₄, with angles of 92, 100 and 173°]", "Sr": "9 O at 2.43 to 2.85 Å", "Y": "8 O (4 at 2.37 and 4 at 2.39 Å) [YO₈ cube]", "Cu": "5 O (4 at 1.91 and 1 at 2.21 Å) [CuO₅ square pyramid]", "O1": "2 Ag at 2.18 and 2.41 Å and 2 Sr at 2.43 Å", "O2 and O3": "2 Cu at 1.91 Å (163 to 165° apart), 2 Y at 2.37 to 2.39 Å and 2 Sr at 2.80 to 2.85 Å", "O4": "1 Ag at 2.02 Å, 1 Cu at 2.21 Å (Ag–O–Cu 177°) and 4 Sr at 2.68 to 2.73 Å"}, "shortest_distances_of_other_pairs_Å": {"Y–Cu": 3.17, "Sr–Cu": 3.23, "Cu–Cu": 3.41, "Ag–Sr": 3.5, "Sr–Y": 3.54, "Ag–Ag": 3.62, "Sr–Sr": 3.79, "Y–Y": 3.79}, "lowest_mixture_of_other_formulas": [{"formula": "SrCuO2", "space_group": "Cmcm", "share_of_atoms": 0.473, "formation_energy_eV_per_atom": -1.993, "structure_is_from": "the Materials Project"}, {"formula": "SrAg2O4", "space_group": "I4_1/a", "share_of_atoms": 0.207, "formation_energy_eV_per_atom": -1.195, "structure_is_by_analogy": true}, {"formula": "Y2O3", "space_group": "Ia-3", "share_of_atoms": 0.148, "formation_energy_eV_per_atom": -3.96, "structure_is_from": "the Materials Project"}, {"formula": "YCu2O4", "space_group": "C2/c", "share_of_atoms": 0.124, "formation_energy_eV_per_atom": -1.934, "structure_is_from": "the Materials Project"}, {"formula": "SrAg3O4", "space_group": "Pm-3n", "share_of_atoms": 0.047, "formation_energy_eV_per_atom": -1.05, "structure_is_from": "OQMD"}], "energy_above_that_mixture_meV_per_atom": 66}, "structure": {"cell": {"a": 23.694, "b": 5.353, "c": 5.365}, "sites": [["Ag", "4b", 0.25, 0.0224, 0], ["Sr", "8c", 0.1492, 0.5004, 0.018], ["Y", "4a", 0, 0, 0.5132], ["Cu", "8c", 0.0719, 0.0004, 0.0139], ["O", "4b", 0.25, 0.0367, 0.5937], ["O", "8c", 0.0603, 0.2499, 0.7635], ["O", "8c", 0.0613, 0.7497, 0.2633], ["O", "8c", 0.1649, 0.0053, 0.0151]], "relaxed_in": "r²SCAN+U (U = 3 eV on Cu)", "before_relaxation": {"source": "a calculated one from the Alexandria database", "space_group": "Ima2", "cell": {"a": 24.259, "b": 5.361, "c": 5.367}, "sites": [["Ag", "4b", 0.25, 0.0086, 0], ["Sr", "8c", 0.1522, 0.5004, 0.0106], ["Y", "4a", 0, 0, 0.5088], ["Cu", "8c", 0.0743, 0.0001, 0.0094], ["O", "4b", 0.25, 0.0136, 0.5587], ["O", "8c", 0.0598, 0.2498, 0.759], ["O", "8c", 0.06, 0.7499, 0.2591], ["O", "8c", 0.1631, 0.0015, 0.0104]]}}, "notes_on_the_results": {"notes": ["Through its 4 O, Ag shares edges with 4 Sr, and corners with 2 Ag (Ag–O–Ag 104°), 4 Sr and 2 Cu. Through its 9 O, Sr shares faces with 4 Sr, 1 Y and 4 Cu, edges with 2 Ag, and corners with 2 Ag, 5 Sr and 4 Y. Through its 8 O, Y shares faces with 2 Sr, edges with 4 Y and 8 Cu, and corners with 8 Sr. Through its 5 O, Cu shares faces with 4 Sr, edges with 4 Y, and corners with 1 Ag and 4 Cu (Cu–O–Cu 163 to 165°).", "The formation energy is relative to fcc Ag, fcc Sr (ferromagnetic in r²SCAN, unlike the real metal; the moments lower that metal by about 8 meV per Sr atom), hcp Y (ferromagnetic in r²SCAN, unlike the real metal; the moments lower that metal by about 40 meV per Y atom), Cu's fitted energy and O₂'s fitted energy.", "Occupations of the d shells' natural orbitals, out of 1 for each spin, with U = 3 eV on Cu: Cu, majority 1.00, 0.99 × 2, 0.97, 0.96 and minority 1.00 × 2, 0.99, 0.96, 0.45.", "The electrons with a U may settle in several states, and this is the lowest that a search found in this cell.", "The crystal comes out as a metal with its U, which suits insulators: a U favours moments, and an order of charges or orbitals that would open a gap can be missed."]}, "run_times": {"relaxation_and_ground_state": ["The learned potential PET-MAD, first guess at the structure, which DFT may not use (26 atoms): 18 s on 4 vCPUs (AMD EPYC).", "r²SCAN+U single point, 5 runs (26 atoms): from 28 s (24 k-points, spin-polarised, light settings) to 52 s (25 k-points, spin-polarised) on 4 vCPUs (AMD EPYC), summing to 3.0 min.", "r²SCAN+U single point, 26 runs (spin-polarised): from 15 s (26 atoms, 80 k-points, light settings) to 4.9 min (52 atoms, 98 k-points, light settings) on 16 vCPUs, summing to 26 min.", "r²SCAN+U search for the lowest filling of the orbitals, 2 runs (26 atoms, 9 k-points, spin-polarised, light settings): 32 to 35 s each on 4 vCPUs (AMD EPYC).", "r²SCAN+U relaxation, 4 runs (26 atoms, spin-polarised): from 82 s (147 k-points, 8 steps) to 3.5 min (147 k-points, 9 steps) on 16 vCPUs, summing to 10 min.", "r²SCAN+U single point with band energies (26 atoms, 243 k-points, bands at 184 k-points, spin-polarised): 5.7 min on 16 vCPUs (Intel Xeon).", "Together these used 12 vCPU-hours."]}}